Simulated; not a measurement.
{"formula": "SrAg2O2", "space_group": "I4_1/amd", "property": "phonon spectrum", "method": {"name": "harmonic phonons by finite displacements in r²SCAN", "program": "Our DFT code for the forces and phonopy 4.13 for the interpolation, with our own scripts for the force constants and sums", "known_error": "In our tests of r²SCAN, 11 of 136 crystals with a measured structure had an imaginary mode, and in 7 crystals whose lowest mode was at 20i to 73i cm⁻¹, VASP's lay within 9 cm⁻¹ of it."}, "notes": ["The force constants are from frozen waves at 4 distinct wavevectors, on a superlattice that is at least 11 Å across.", "The LO–TO splitting is from Born charges and ε∞ found by perturbation theory in our DFT code with r²SCAN.", "The optical frequencies at Γ are without the shift of the longitudinal modes.", "The zone's boundary is listed only where a wave doubles the cell.", "The dispersion's lines are in the reciprocal axes of the conventional cell, and run from Γ up to the wave that doubles the primitive cell. A point with * is interpolated, which is least sure for the lowest branches, and can make a real mode imaginary. At ζ = 0 the longitudinal modes have their shift for that direction.", "A negative frequency is an imaginary one.", "Wavevectors q are in the reciprocal axes of the conventional cell.", "The remaining notes are on the crystal's structure and ground state.", "r²SCAN puts Cu's and Ag's filled d levels too high, so such a compound's gap is typically 0.8 to 1.5 eV too narrow, and can close."], "caution": "Some of these results are doubtful; see the notes after them.", "values": {"has_imaginary_modes": true, "most_imaginary_frequency_cm-1": -86, "most_imaginary_at": "q = (0, 0, 1)", "highest_frequency_cm-1": 596, "optical_frequencies_at_gamma_cm-1": [33, 33, 45, 45, 75, 75, 82, 82, 85, 86, 95, 119, 133, 133, 159, 159, 177, 180, 199, 356, 356, 433, 433, 487, 488, 513, 538], "highest_longitudinal_frequency_at_gamma_cm-1": 596, "frequencies_at_zone_boundary_cm-1": {"q = (0, 0, 1)": [-86, -86, 31, 31, 60, 60, 65, 65, 76, 76, 85, 85, 94, 94, 96, 96, 159, 159, 181, 181, 193, 193, 353, 353, 434, 434, 478, 478, 565, 565], "q = (1/2, 0, 1/2)": [30, 32, 51, 53, 56, 63, 69, 72, 79, 81, 92, 93, 96, 112, 123, 129, 136, 154, 161, 174, 197, 215, 354, 392, 422, 434, 478, 510, 515, 545], "q = (1/2, 1/2, 0)": [46, 46, 67, 67, 69, 69, 77, 77, 91, 91, 99, 99, 110, 110, 131, 131, 133, 133, 183, 183, 199, 199, 367, 367, 425, 425, 499, 499, 522, 522]}, "dispersion_cm-1": {"(ζ, 0, 0)": {"ζ = 0": [0, 0, 0, 33, 35, 45, 45, 75, 79, 82, 85, 86, 95, 119, 132, 133, 133, 159, 177, 180, 199, 200, 356, 356, 433, 477, 487, 488, 513, 538], "ζ = 1/2*": [12, 38, 44, 53, 60, 63, 66, 74, 77, 79, 90, 97, 105, 112, 120, 126, 130, 161, 165, 178, 191, 215, 354, 394, 417, 434, 487, 498, 519, 545], "ζ = 1": [-86, -86, 31, 31, 60, 60, 65, 65, 76, 76, 85, 85, 94, 94, 96, 96, 159, 159, 181, 181, 193, 193, 353, 353, 434, 434, 478, 478, 565, 565]}, "(ζ, ζ, 0)": {"ζ = 0": [0, 0, 0, 33, 35, 45, 45, 75, 79, 82, 85, 86, 95, 119, 132, 133, 133, 159, 177, 180, 199, 200, 356, 356, 433, 477, 487, 488, 513, 538], "ζ = 1/4*": [32, 36, 52, 54, 60, 60, 67, 76, 80, 88, 91, 96, 100, 115, 118, 134, 153, 154, 169, 180, 192, 206, 354, 378, 406, 463, 492, 500, 509, 535], "ζ = 1/2": [46, 46, 67, 67, 69, 69, 77, 77, 91, 91, 99, 99, 110, 110, 131, 131, 133, 133, 183, 183, 199, 199, 367, 367, 425, 425, 499, 499, 522, 522]}, "(0, 0, ζ)": {"ζ = 0": [0, 0, 0, 33, 33, 45, 45, 75, 75, 82, 82, 85, 86, 95, 120, 133, 133, 159, 159, 177, 180, 219, 356, 356, 433, 433, 487, 488, 538, 596], "ζ = 1/2*": [-58, -58, 28, 28, 38, 38, 74, 78, 79, 79, 85, 85, 90, 90, 108, 108, 130, 155, 181, 181, 198, 198, 355, 355, 433, 433, 475, 503, 526, 593], "ζ = 1": [-86, -86, 31, 31, 60, 60, 65, 65, 76, 76, 85, 85, 94, 94, 96, 96, 159, 159, 181, 181, 193, 193, 353, 353, 434, 434, 478, 478, 565, 565]}}, "density_of_states": {"bin_width_cm-1": 40, "percent_of_modes": [4, 24, 20, 10, 11, 3, 0, 0, 3, 4, 5, 3, 7, 5, 1], "percent_imaginary": 1.2}, "mean_frequency_cm-1": null, "zero_point_energy_meV_per_atom": null, "vibrational_entropy_J_per_K_mol_atoms": null, "isochoric_heat_capacity_J_per_K_mol_atoms": null}, "structure": {"origin_choice": 2, "cell": {"a": 5.613, "c": 10.589}, "sites": [["Ag", "8c", 0, 0, 0], ["Sr", "4b", 0, 0.25, 0.375], ["O", "8e", 0, 0.25, 0.1464]], "relaxed_in": "r²SCAN", "starting_structure": "a calculated one, made by putting other elements into a structure from the Materials Project or the Crystallography Open Database and relaxing it with the learned potential PET-OMat"}, "ground_state": {"method": "r²SCAN", "program": "our DFT code", "energy_above_hull_meV_per_atom": 49, "magnetic_order": "none"}, "notes_on_the_results": {"notes": ["There are imaginary modes at 1 of the 4 wavevectors that were calculated. The lowest calculated mode is 86i cm⁻¹ at the zone-boundary point q = (0, 0, 1). It has 90% of its kinetic energy on O and 10% on Sr, and moves the atoms mostly perpendicular to c. O moves furthest. So the crystal would distort at 0 K, unless zero-point motion prevents it. Heat can make such a structure stable, which harmonic phonons can't show.", "The sums over the modes don't count as values, since they need every mode to be real. With every imaginary mode, which is 1.2% of all, taken as a real one of the same size, the sums over the zone give a mean frequency of 197 cm⁻¹, a zero-point energy of 36.7 meV per atom, and at 298 K an entropy of 36.3 and a heat capacity of 22.3 J/(K·mol of atoms). The lowest gap in the spectrum runs from 219 to 353 cm⁻¹.", "The remaining notes are on the crystal's structure and ground state.", "The crystal's relaxation began in space group C2/c with 10 atoms in the primitive cell, and ended within 0.03 Å of the higher symmetry of space group I4_1/amd."]}, "run_times": {"this_property": ["Our DFT code, r²SCAN single point, 9 runs (10 atoms, 128 k-points): 9 to 29 s each on 4 vCPUs (Intel Xeon), summing to 3.8 min.", "Our DFT code, r²SCAN single point, 18 runs (20 atoms, 64 k-points): 15 to 23 s each on 16 vCPUs (AMD EPYC), summing to 5.6 min.", "Our DFT code, r²SCAN DFPT permittivity and Born charges with their ground state (10 atoms, 100 k-points, further k-points of its own for the field's response): 30 s on 16 vCPUs (AMD EPYC).", "phonopy, phonon spectrum and thermal properties from given force constants (10 atoms): 3 s on 4 vCPUs (AMD EPYC).", "phonopy, phonon density of states from given force constants (10 atoms): 2 s on 4 vCPUs (AMD EPYC).", "phonopy, phonon dispersion from given force constants (10 atoms): 1 s on 4 vCPUs (AMD EPYC).", "Together these used 1.9 vCPU-hours."]}}